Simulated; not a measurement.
{"formula": "Li2IrO3", "space_group": "C2/m", "property": "the elastic constants, and the bulk, shear and Young's moduli, in HSE06", "method": {"name": "small strains in HSE06, starting from the crystal as relaxed in HSE06", "program": "dft", "run_in": "HSE06", "as_run": ["The DFT code strained the relaxed crystal in HSE06. Its stresses aren't corrected for its coarse k-mesh, since we make no such correction for a magnetic insulator."], "in_general": "The crystal is relaxed in HSE06, with D3 dispersion if its ground state is in HSE06+D3 or has layers, chains or molecules, and strained slightly along each independent direction, in its magnetic order. Each cell's atoms are relaxed on a coarse k-mesh, and r²SCAN's change of stress on a fine one corrects for that, except in magnetic, correlated or nearly gapless insulators. The moduli are Hill's means at 0 K. The DFT code relaxes the crystal and each strained cell's atoms, and gives the stresses. Our own scripts combine them and fit the constants."}, "notes": ["The DFT code strained the relaxed crystal in HSE06. Its stresses aren't corrected for its coarse k-mesh, since we make no such correction for a magnetic insulator."], "structure": {"cell": {"a": 5.178, "b": 8.794, "c": 5.116, "beta": 110.29}, "sites": [["Li", "2a", 0, 0, 0], ["Li", "2d", 0, 0.5, 0.5], ["Li", "4g", 0, 0.341, 0], ["Ir", "4h", 0, 0.1663, 0.5], ["O", "4i", 0.2366, 0, 0.7382], ["O", "8j", 0.2486, 0.1739, 0.2709]], "relaxed_in": "HSE06", "starting_structure": "a calculated one from the Open Quantum Materials Database"}, "values": {"bulk_modulus_in_HSE06_in_GPa": 100, "shear_modulus_in_HSE06_in_GPa": 49, "Young's_modulus_in_HSE06_in_GPa": 125}, "notes_on_the_results": {"notes": ["Elastic constants in GPa (atoms relaxed under strains of about 1%, x along a and y in the plane of a and b, averaged over magnetic domains): C₁₁ = 165, C₁₂ = 67.5, C₁₃ = 63.1, C₂₂ = 163, C₂₃ = 65.3, C₃₃ = 187, C₄₄ = 45.1, C₅₅ = 42.2, C₆₆ = 59.8, C₁₅ = 20.6, C₂₅ = −8.6, C₃₅ = 7.9, C₄₆ = −10.8.", "A polycrystal, by Hill's mean: bulk modulus 100 GPa, shear modulus 48.5 GPa, Young's modulus 125 GPa, Poisson's ratio 0.29."]}, "run_times": {"this_calculation": ["HSE06 relaxation in a fixed cell for the elastic constants, 13 runs (24 atoms, 75 k-points, spin-polarised): from 3.2 min (5 steps) to 6.4 min (9 steps) on 16 vCPUs, summing to 60 min."]}}